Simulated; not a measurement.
{"formula": "Y2Ru2Sn", "space_group": "C2/c", "property": "Mössbauer parameters", "of": {"nucleus": "99Ru"}, "method": {"name": "r²SCAN", "program": "dft", "known_error": "In our tests its isomer shifts missed 11 measured ones by 0.06 mm/s on average, of a range of 1.9."}, "notes": ["The parameters are for atoms at rest. Velocities are for the γ ray of 89.4 keV. The coupling is eQVzz, for the excited level's tabulated quadrupole moment Q of +231 mb (Stone, IAEA, INDC(NDS)-0833, 2021).", "The isomer shift is against Ru metal, from the density at the nucleus by a straight line that is fitted to the measured shifts of 11 sites. Four of those are complex ions, which we calculated in salts of our own choice. We haven't compared this nucleus's calculated couplings with measured ones.", "Spin–orbit coupling is left out, which can move the gradients at and beside Sn. In our tests it moved some heavy elements' by next to nothing, and Bi's in Bi₂Se₃ by over half.", "Where the asymmetry is near 1, the signs and Vzz's axis say little."], "structure": {"cell": {"a": 10.053, "b": 5.524, "c": 8.068, "beta": 105.68}, "sites": [["Y", "8f", 0.145, 0.157, 0.1458], ["Ru", "8f", 0.1451, 0.3424, 0.5103], ["Sn", "4e", 0, 0.6378, 0.25]], "relaxed_in": "r²SCAN", "starting_structure": "a calculated one from the Alexandria database"}, "values": {"sites": {"Ru": {"isomer_shift_mm_per_s": 0.03, "quadrupole_coupling_mm_per_s": 0.09, "Vzz_1e21_V_per_m2": 1.16, "asymmetry": 0.95, "Vzz_axis": "at 63° to its shortest bond (to Ru)"}}}, "ground_state": {"method": "r²SCAN", "program": "dft", "energy_above_hull_meV_per_atom": 20, "magnetic_order": "none"}, "notes_on_the_results": {"notes": ["By Löwdin's projections, Ru's d orbitals hold 7.53 electrons, and dxy + dx²−y² − (dxz + dyz)/2 − dz² is +0.01, with z along the axis of Vzz. These counts move charge from anions to cations, so they compare only between sites with like neighbours, and to about 0.03 electron. A positive imbalance makes Vzz more positive, but uneven p orbitals, which aren't counted, often outweigh it."]}, "run_times": {"this_property": ["r²SCAN single point with electric field gradients, 2 runs (10 atoms): 18 s (1,008 k-points) and 30 s (1,920 k-points) on 16 vCPUs (AMD EPYC).", "r²SCAN single point (10 atoms, 405 k-points): 17 s on 16 vCPUs (AMD EPYC).", "Together these used 17 vCPU-minutes."]}}